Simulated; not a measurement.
{"formula": "TiNb6Mn2", "space_group": "C2/m", "property": "plasma frequency and Fermi velocity", "method": {"name": "r²SCAN", "program": "The DFT code and BoltzTraP2 26.3.1", "known_error": "In our tests on 28 metals, its plasma frequencies missed the measured ones by 13% in the median and were mostly too high, most of all in the magnets Fe and FeSn, at 1.7 and 2.6 times the measured."}, "notes": ["BoltzTraP2 interpolated the bands from 4578 irreducible k-points. The sums over the Fermi surface are at 300 K, without spin–orbit coupling. The plasma frequency is Drude's, unscreened. All electrons are taken to have one mean free path λ, which isn't calculated. Correlations that make electrons heavier are left out.", "These are the figures of the magnetic order that is given, and can change much with that order.", "The remaining notes are on the crystal's structure and ground state.", "r²SCAN can give a metal moments that are too large, or that the real one lacks, and can choose the wrong order."], "values": {"plasma_frequency_eV": 3.35, "rms_fermi_velocity_1e5_m_per_s": 2.7, "resistivity_times_mean_free_path_1e-16_ohm_m2": 13.0, "lowest_plasma_frequency_eV": 2.4, "highest_plasma_frequency_eV": 4.58, "resistivity_times_mean_free_path_along_best_axis_1e-16_ohm_m2": 7.37, "resistivity_times_mean_free_path_along_worst_axis_1e-16_ohm_m2": 22.3}, "structure": {"cell": {"a": 10.092, "b": 3.307, "c": 9.611, "beta": 108.48}, "sites": [["Ti", "2a", 0, 0, 0], ["Nb", "4i", -0.0083, 0, 0.3264], ["Nb", "4i", 0.325, 0, 0.1088], ["Nb", "4i", 0.3318, 0, 0.4456], ["Mn", "4i", 0.3395, 0, 0.7786]], "relaxed_in": "r²SCAN", "starting_structure": "a calculated one from the Alexandria database"}, "ground_state": {"method": "r²SCAN", "program": "dft", "energy_above_hull_meV_per_atom": 79, "magnetic_order": "antiferromagnetic"}, "notes_on_the_results": {"notes": ["The plasma frequency is 4.58 eV along b, 2.63 along [101] and 2.40 at 3° from [10−1], with a root mean square of 3.35. On their own k-mesh, these sums have 1.00 states per eV and atom at the Fermi level.", "The resistivity times λ is 7.37 × 10⁻¹⁶ Ω m² along b, 19.6 at 5° from [101] and 22.3 at 8° from [10−1], with a harmonic mean of 13.0."]}, "run_times": {"this_property": ["r²SCAN single point with band energies, 25 runs (18 atoms, 320 k-points, spin-polarised): from 67 s (bands at 88 k-points) to 2.1 min (bands at 320 k-points) on 16 vCPUs (AMD EPYC), summing to 36 min.", "BoltzTraP2, band interpolation and Boltzmann transport, 4 runs (18 atoms, 36 bands): from 4 s (88 irreducible k-points) to 18 s (1,700 irreducible k-points) on 4 vCPUs (AMD EPYC), summing to 34 s.", "BoltzTraP2, band interpolation and Boltzmann transport (18 atoms, 36 bands, 4,578 irreducible k-points): 65 s on 32 vCPUs (Intel Xeon).", "Together these used 10 vCPU-hours."]}}